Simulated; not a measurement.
{"formula": "Ca5Mg4In4", "space_group": "I4/m", "property": "Bader charges", "method": {"name": "r²SCAN, with Bader's analysis of the density", "program": "our DFT code", "known_error": "In our tests on over 100 crystals, our DFT code's and VASP's mean charges of an element differed by 0.01 e in the median, and by about 0.3 e at most, in perchlorates, where our DFT code's match a calculation with all the electrons."}, "notes": ["Sites are numbered by element in the order of the structure's list, and are given only where an element's atoms differ by 0.05 e or more.", "A Bader charge is not an oxidation state: in a salt it's usually smaller, and in an alloy it also counts how the atoms share the space.", "Our own script averages the atoms' charges, and gives any maximum of the density on a bond between two like atoms of a non-metal or metalloid to those atoms.", "Electrons between the atoms, as in an electride, count as an atom's unless the density has a maximum there."], "caution": "The crystal's structure or ground state is in some doubt; see the notes after the results.", "values": {"mean_charges_e": {"Ca": 1.26, "Mg": 1.1, "In": -2.68}, "charges_of_unlike_sites_e": {"Ca1": 1.02, "Ca2": 1.33}, "mean_basin_volumes_Å3": {"Ca": 18.5, "Mg": 12.4, "In": 57.9}}, "structure": {"cell": {"a": 12.668, "c": 4.652}, "sites": [["Ca", "2a", 0, 0, 0], ["Ca", "8h", 0.2956, 0.367, 0], ["Mg", "8h", 0.1048, 0.575, 0], ["In", "8h", 0.0565, 0.2535, 0]], "relaxed_in": "r²SCAN", "starting_structure": "a calculated one from the Alexandria database"}, "ground_state": {"method": "r²SCAN", "program": "our DFT code", "energy_above_hull_meV_per_atom": 34, "magnetic_order": "ferromagnetic"}, "notes_on_the_results": {"notes": ["The remaining notes are on the crystal's structure and ground state.", "DFT often gives a metal weak moments that the real one lacks, so this one's may not be real."]}, "run_times": {"this_property": ["Our DFT code, r²SCAN single point with Bader charges, 2 runs (13 atoms, 324 k-points, spin-polarised): 50 to 69 s each on 16 vCPUs (AMD EPYC)."]}}